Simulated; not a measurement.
{"formula": "NiAlF5", "space_group": "Immm", "property": "band gap and magnetic moments under pressure", "method": {"name": "r²SCAN+U (U = 2.4 eV on Ni), from cells of slightly less and more volume with the shape and atoms relaxed, at 0 K", "program": "dft", "known_error": "In our tests of r²SCAN on nine mostly stiff crystals without moments, the gap's dE/d ln V was on average 1.0 eV from the measured one and its dE/dP 7 meV per GPa, though a soft crystal's error per GPa can be many times that, and those tests say nothing of a magnet's slopes."}, "notes": ["The remaining notes are on the crystal's structure and ground state.", "In our tests on five chlorides and bromides, the gap in r²SCAN with a U was up to 1.5 eV too narrow. We have tested no fluoride, whose gap may be several eV too narrow.", "r²SCAN+U can choose the wrong magnetic order, or give one to a crystal that really has none."], "caution": "Some of these results are doubtful; see the notes after them.", "structure": {"cell": {"a": 3.498, "b": 6.135, "c": 7.398}, "sites": [["Ni", "2a", 0, 0, 0], ["Al", "2c", 0.5, 0.5, 0], ["F", "2d", 0.5, 0, 0.5], ["F", "4h", 0, 0.2984, 0.5], ["F", "4i", 0, 0, 0.259]], "relaxed_in": "r²SCAN+U (U = 2.4 eV on Ni)", "starting_structure": "a calculated one from the Materials Project"}, "values": {"gap_slope_with_pressure_meV_per_GPa": 10.5, "gap_slope_with_log_volume_eV": -1.24, "least_direct_gap_slope_with_log_volume_eV": -1.31, "log_moment_slope_with_log_volume": 0.02, "hydrostatic_bulk_modulus_GPa": 119}, "ground_state": {"method": "r²SCAN+U", "program": "dft", "energy_above_hull_meV_per_atom": 67, "band_gap_eV": 4.77, "magnetic_order": "antiferromagnetic"}, "notes_on_the_results": {"notes": ["With 2% less and more volume (steps of 0.02 in ln V), and the shape and atoms relaxed, in the same magnetic order, the pressure changes by +2.48 and −2.26 GPa, which is a bulk modulus of 119 GPa. Each 1% of volume changes a by 0.26%, b by 0.49% and c by 0.24%.", "The r²SCAN+U gap changes by +24 meV when squeezed and by −26 meV when stretched, so dE/d ln V is −1.24 eV and dE/dP is 10.5 meV per GPa.", "The least direct gap changes by +25 meV when squeezed and by −27 meV when stretched, so its dE/d ln V is −1.31 eV and its dE/dP is 11.0 meV per GPa.", "The integral of the spin density's size, which is 0.28 μB per atom, changes by −0.04% when squeezed and by +0.04% when stretched, so d ln m/d ln V is 0.02.", "Its elastic constants didn't settle whether the structure is mechanically stable, and these results are for it with its symmetry kept."]}, "run_times": {"this_property": ["r²SCAN+U relaxation in a fixed cell, 7 runs (14 atoms, 243 k-points, spin-polarised): from 11 s to 18 s (both of those: 3 steps) on 16 vCPUs, summing to 1.8 min.", "r²SCAN+U single point with band energies, 3 runs (14 atoms, 243 k-points, spin-polarised): from 10 s (bands at 44 k-points) to 13 s (bands at 46 k-points) on 16 vCPUs (AMD EPYC), summing to 34 s.", "Together these used 37 vCPU-minutes."]}}